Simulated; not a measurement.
{"formula": "HgZn2Te3", "space_group": "Cc", "property": "point defect", "of": {"defect": "Hg on Zn's site", "site": ["Zn", "4a", 0.0021, 0.2538, 0.5027]}, "method": {"name": "r²SCAN+rVV10 supercell at one k-point, searched from several starting structures in PBEsol, corrected for its size, and set against HSE06's band edges", "program": "VASP 6.6.1, with our DFT code for the band edges and the permittivity, and pydefect 0.10.1 for the correction"}, "notes": ["Charges from +2 to −2 were calculated, in a supercell of 48 atoms whose images lie 11.6 Å apart. There, at one mean-value k-point, away from Γ, VASP relaxed 16 defect structures with PBEsol, and then, with r²SCAN+rVV10, the best at each charge that the defect held. A relaxation stops, often at its first step in the second functional, once it is predicted to gain under 4 meV more in the first or 8 meV in the second, and that gain is counted. One that runs out of steps may have up to 50 meV left. The size correction (after Kumagai and Oba) uses a static permittivity of 13.3 to 13.6 by axis. Of two sites it is on the one that is lowest at a charge of 0, by 0.02 eV in PBEsol. Its other charges were started only there, and on another site its levels may differ.", "An electron that might trap itself beside it wasn't sought. Only the nearest neighbours are listed, so longer bonds may be left out.", "The remaining notes are on the crystal's structure and ground state.", "Without spin–orbit coupling, a narrow gap in r²SCAN+rVV10 of a compound of Sb, Te, Hg or Tl can be too wide as well as too narrow.", "With spin–orbit coupling a gap in r²SCAN+rVV10 is usually too narrow, so it needn't be nearer the real one than the gap without."], "values": {"host_band_gap_eV": 1.44, "stable_charges": [0], "transition_levels": [], "formation_energy_with_fermi_level_at_valence_band_top_eV": {"0": 0.04}, "formation_energy_with_fermi_level_in_mid_gap_eV": 0.04, "growth_for_these_energies": {"favours_the_defect": "most", "chemical_potentials_from_elements_at_0_K_eV": {"Hg": 0.0, "Zn": -0.75}, "in_equilibrium_with": ["solid HgTe from the Materials Project", "solid ZnTe from the Materials Project"]}}, "structure": {"cell": {"a": 7.609, "b": 13.22, "c": 7.603, "beta": 109.23}, "sites": [["Hg", "4a", 0, 0.0868, 0], ["Zn", "4a", 0.0021, 0.2538, 0.5027], ["Zn", "4a", 0.0018, 0.417, 0.0013], ["Te", "4a", 0.1088, 0.418, 0.3689], ["Te", "4a", 0.1344, 0.2604, 0.871], ["Te", "4a", 0.1372, 0.0925, 0.3911]], "relaxed_in": "r²SCAN+rVV10", "starting_structure": "a calculated one from the Alexandria database"}, "ground_state": {"method": "r²SCAN+rVV10", "program": "our DFT code", "energy_above_hull_meV_per_atom": 4, "magnetic_order": "none"}, "notes_on_the_results": {"notes": ["Aligned by the mean electrostatic potential, HSE06's valence-band top lies 0.23 eV below r²SCAN+rVV10's, and its conduction-band bottom 0.24 eV above r²SCAN+rVV10's, whose gap is 0.97 eV with the supercell's settings. These values leave out spin–orbit coupling, which narrows the ground state's gap by 0.26 eV. Unless it is said below, a deep level stays put while those edges move, so its depth changes by that edge's shift.", "The defect is neutral at every Fermi level, with no level in the gap.", "At a charge of 0, it has 4 Te at 2.77 to 2.81 Å, where Zn had 4 Te at 2.64 Å.", "These energies put the crystal 4 meV per atom above its competing phases of other formulas, which is within the functional's error, so it is taken as level with them, which narrows the chemical potentials' range or fixes them."], "on_the_method": {"known_error": "This sort of defect wasn't checked systematically, but donors' levels deeper than 0.1 eV were 0.4 eV from measured ones on average, and anion vacancies' 0.6 eV; formation energies were 0.5 eV off for Schottky and Frenkel pairs, nearly all in halides, and a like calculation of neutral oxygen vacancies was 0.8 eV off."}}, "run_times": {"this_property": ["Our DFT code, r²SCAN single point, 2 runs (12 atoms): 9 s (3×3×3 k-mesh) and 48 s (5×5×5 k-mesh) on 4 vCPUs.", "Our DFT code, r²SCAN single point with band energies (12 atoms, 4×4×4 k-mesh, bands at 94 k-points): 43 s on 4 vCPUs (Intel Xeon 6975P-C).", "Our DFT code, r²SCAN single point with band energies (12 atoms, 4×4×4 k-mesh, bands at 5 k-points): 3 s on one H100 GPU.", "Our DFT code, HSE06 single point (12 atoms, 36 k-points): 3.5 min on 16 vCPUs (Intel Xeon).", "Our DFT code, r²SCAN single point with band energies (12 atoms, 4×4×4 k-mesh, bands at 4 k-points): 14 s on 4 vCPUs (AMD EPYC 9R45).", "Our DFT code, r²SCAN DFPT Γ-point phonons, permittivity and Born charges with their ground state (12 atoms, 4×4×4 k-mesh, further k-points of its own for the field's response): 18 min on 4 vCPUs (Intel Xeon 6975P-C).", "pydefect, finite-size charge corrections, 12 runs: 2 s each on 4 vCPUs (AMD EPYC), summing to 24 s.", "Its runs, timed or not, include those on the perfect crystal, and any on an element, but not those behind its hull of competing phases."]}}